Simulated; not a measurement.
{"material": "amorphous B₃₅Fe₃₅Ni₃₀", "nominal_atomic_percent": {"B": 35.0, "Fe": 35.0, "Ni": 30.0}, "how_its_cells_were_made": "The learned potential PET-OMat-S 1.0 cooled 4 melts of about 100 atoms (starting temperature 2500 to 2700 K) at 70 to 76 K/ps, with its pressure corrected to DFT's, to 45% of their starting temperature, and then to 300 K in a few ps. VASP, in r²SCAN at one k-point, with collinear spin from a ferromagnetic start, then relaxed each glass's atoms and volume at 0 K. So fast a quench leaves more disorder than a real glass has, and the composition may really crystallise or unmix.", "cell": "Number 2 of 4. One cell's values scatter about the glass's.", "atoms_in_the_cell": {"B": 36, "Fe": 36, "Ni": 31}, "structure": {"method": "A learned potential's quench, relaxed in r²SCAN by VASP.", "cubic_cell_side_angstrom": 9.836, "positions_angstrom": {"B": [[2.55, 2.4, 4.79], [8.2, 5.68, 9.42], [1.3, 9.34, 5.08], [9.8, 0.2, 4.1], [8.18, 3.61, 2.3], [4.01, 2.86, 8.63], [3.44, 4.49, 2.51], [9.33, 9.68, 0.07], [1.23, 9.53, 6.79], [7.26, 6.84, 8.47], [8.22, 5.43, 5.92], [3.88, 1.43, 3.95], [4.94, 9.07, 8.47], [9.2, 6.98, 5.7], [1.5, 3.65, 5.68], [8.61, 7.74, 2.28], [8.46, 1.13, 5.04], [7.83, 2.81, 8.03], [2.12, 0.38, 1.48], [5.05, 3.28, 7.19], [9.44, 4.71, 3.13], [1.52, 7.15, 0.5], [1.61, 4.61, 2.73], [5.15, 0.9, 5.43], [6.14, 0.22, 2.36], [3.57, 6.99, 6.59], [6.09, 3.79, 1.26], [4.08, 7.75, 3.07], [5.01, 8.74, 1.86], [6.03, 3.53, 4.27], [6.52, 8.13, 4.81], [4.23, 6.07, 9.77], [8.79, 2.32, 1.14], [4.47, 4.7, 4.03], [0.76, 7.36, 8.68], [0.95, 2.91, 7.23]], "Fe": [[8.14, 6.42, 4.0], [4.49, 2.82, 5.27], [5.15, 6.97, 8.02], [2.96, 8.13, 4.85], [1.33, 7.39, 6.51], [0.78, 1.5, 5.67], [8.07, 3.79, 4.41], [5.64, 0.41, 0.17], [3.78, 8.23, 0.27], [2.7, 6.15, 3.55], [2.63, 6.64, 8.53], [7.14, 4.77, 7.74], [9.67, 3.21, 8.83], [6.13, 7.79, 0.24], [9.15, 6.31, 7.62], [0.62, 5.42, 4.86], [6.78, 2.5, 6.24], [3.29, 1.09, 9.49], [0.52, 6.4, 2.19], [4.1, 4.85, 7.99], [3.11, 0.53, 5.78], [5.06, 9.33, 3.97], [0.44, 7.8, 4.01], [8.16, 5.77, 1.66], [5.98, 2.71, 9.05], [2.47, 2.61, 1.92], [7.13, 9.07, 8.18], [1.18, 1.13, 8.2], [4.85, 1.14, 7.52], [6.53, 1.58, 3.98], [5.92, 4.88, 5.78], [5.0, 6.73, 4.66], [7.87, 9.26, 3.65], [2.09, 3.48, 9.32], [1.91, 0.73, 3.5], [6.46, 7.56, 2.73]], "Ni": [[0.4, 5.53, 9.6], [6.34, 4.94, 2.96], [4.58, 6.23, 1.9], [2.88, 2.74, 7.0], [8.71, 1.27, 7.12], [9.6, 8.96, 8.09], [0.64, 1.48, 0.68], [7.69, 9.39, 1.24], [3.21, 5.14, 5.71], [7.18, 7.16, 6.39], [4.79, 3.0, 2.75], [0.12, 9.35, 2.1], [8.92, 1.72, 3.05], [9.2, 9.02, 5.82], [4.03, 0.66, 2.06], [2.47, 5.48, 0.99], [2.32, 8.25, 2.21], [7.84, 3.82, 0.24], [6.14, 5.44, 0.04], [1.45, 9.06, 9.82], [2.98, 8.99, 7.79], [0.29, 3.82, 1.43], [9.11, 3.7, 6.5], [4.96, 8.64, 6.37], [6.85, 1.98, 1.61], [4.25, 3.95, 0.55], [0.86, 3.15, 3.84], [8.08, 1.31, 9.42], [6.91, 0.02, 5.87], [1.37, 4.88, 7.37], [8.92, 7.6, 0.13]]}}, "density": {"method": "The volume that VASP's r²SCAN gave after the learned potential's quench.", "known_error": "Against 31 measured amorphous metals it was 3% high on average, and its root-mean-square error in a change was 9%.", "g_per_cm3": 7.36}}